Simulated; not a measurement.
{"formula": "Ti2In5", "space_group": "P4/mbm", "property": "magnetocrystalline anisotropy and orbital moments", "method": {"name": "r²SCAN with spin–orbit coupling, in the projected form, by second variation, summed by tetrahedra, without the spins' canting", "program": "dft", "known_error": "On 20 ferromagnetic metals in our tests, given their measured structures and orders, it had the measured easy direction for 16 and the anisotropy constant within a factor of two for 10, but another order can reverse its sign. r²SCAN has no unique form for spins that can tilt. On 60 random magnets with small cells, in the DFT code but with smearing, older PAW data and coarser k-meshes, the spin–orbit part in its multicollinear form, which we trust less, differed from the projected form's by a median of 21%, and had the other sign for 6."}, "notes": ["The anisotropy is for 0 K, and includes the dipolar energy. We haven't tested the orbital moments against measurements.", "The remaining notes are on the crystal's structure and ground state.", "r²SCAN can give a metal moments that are too large, or that the real one lacks, and can choose the wrong order."], "values": {"anisotropy_constant_MJ_per_m3": -0.073, "anisotropy_energy_meV_per_magnetic_atom": -0.035, "easy_plane_at_right_angles_to": "c", "direction_is_clear_of_the_k_point_error": true, "orbital_moments_μB": {"spins along c": {"Ti": -0.019}, "spins along a": {"Ti": -0.027}}}, "structure": {"cell": {"a": 10.026, "c": 3.004}, "sites": [["Ti", "4g", 0.1798, 0.6798, 0], ["In", "2c", 0, 0.5, 0.5], ["In", "8j", 0.064, 0.207, 0.5]], "relaxed_in": "r²SCAN", "starting_structure": "a measured one from the Crystallography Open Database"}, "ground_state": {"method": "r²SCAN", "program": "dft", "energy_above_hull_meV_per_atom": 0, "magnetic_order": "antiferromagnetic"}, "notes_on_the_results": {"notes": ["In the calculated order, spins are parallel out to 5.10 Å, and opposed in all of the Ti–Ti pairs at 5.21 Å and in none at 5.92 Å. The real crystal's pattern can be another.", "Spin–orbit coupling is added to the collinear state by second variation. In r²SCAN the spin moments within atomic spheres are Ti ±0.81 μB.", "The spins lie in the plane at right angles to c. Along c they cost 0.0346 meV per magnetic atom more, so K = −0.073 MJ/m³, to within about 0.007 from the k-points and how they are summed.", "In meV per magnetic atom, the energy along a less that along c is made of −0.0392 from spin–orbit coupling in second variation with smearing, −0.0033 from removing the smearing and +0.0080 from the dipolar fields between the atoms (without a sample's shape). Half the change in each element's spin–orbit energy is Ti −0.0211, In −0.0198. That splits what two elements cause together equally between them, and would add up to the first part if second order were exact.", "Orbital moments are means over a site's atoms, projected on orthogonalised (Löwdin) atomic orbitals, in second variation, and positive where parallel to the atom's spin.", "The dipolar part is summed over the spin density of the run without spin–orbit coupling. It leaves out each atom's field on itself, taking an atom to be all the points that lie nearest to it.", "In its projected form, r²SCAN sees the spin density only along the direction that is being tested, so a tilt of the spins away from that direction has no exchange field. Symmetry lets the spins cant when they lie along some of these directions. The projected form leaves out the energy of that canting, which can exceed the whole anisotropy, and reverse its sign.", "The finest k-mesh has 1,296 points. The directions' energies are summed on it by tetrahedra, which have no smearing but converge more slowly with the k-mesh. The density, the spin and orbital moments and the elements' shares have a Gaussian smearing of 0.1 eV. The PAW data and the cutoff, of 396 eV, are the defaults of the DFT code."]}, "run_times": {"this_property": ["r²SCAN single point (14 atoms, 162 k-points, spin-polarised): 32 s on 8 vCPUs (Intel Xeon).", "NumPy and SciPy, dipolar sum over the spin density: 8 s on 8 vCPUs (Intel Xeon).", "r²SCAN single point with force-theorem magnetic anisotropy, continued from the converged state (14 atoms, 162 k-points, 1,296-point k-mesh for the non-self-consistent bands, spin-polarised): 3.0 min on 8 vCPUs (Intel Xeon).", "Together these used 29 vCPU-minutes."]}}